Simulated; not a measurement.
{"formula": "Hf5TiRu4", "space_group": "P4/mmm", "property": "Mössbauer parameters", "of": {"nucleus": "99Ru"}, "method": {"name": "r²SCAN", "program": "dft", "known_error": "In our tests its isomer shifts missed 11 measured ones by 0.06 mm/s on average, of a range of 1.9."}, "notes": ["The parameters are for atoms at rest. Velocities are for the γ ray of 89.4 keV. The coupling is eQVzz, for the excited level's tabulated quadrupole moment Q of +231 mb (Stone, IAEA, INDC(NDS)-0833, 2021). A site's number counts its element's sites in the structure's order.", "The hyperfine field rests on the calculated magnetic order, leaves out its orbital and dipolar parts, which can be as large, and isn't given as a value. In our tests on two oxides, with parallel spins, it was 0.9 and 2.9 times the measured one.", "The isomer shift is against Ru metal, from the density at the nucleus by a straight line that is fitted to the measured shifts of 11 sites. Four of those are complex ions, which we calculated in salts of our own choice. We haven't compared this nucleus's calculated couplings with measured ones.", "Spin–orbit coupling is left out, which can move the gradients at and beside Hf. In our tests it moved some heavy elements' by next to nothing, and Bi's in Bi₂Se₃ by over half.", "The gradients are those of the magnetic state, whose order, uneven filling of the orbitals or slight distortion can give a site a gradient or an asymmetry that the structure's symmetry forbids.", "The remaining notes are on the crystal's structure and ground state.", "r²SCAN can give a metal moments that are too large, or that the real one lacks, and can choose the wrong order."], "caution": "Some of these results are doubtful; see the notes after them.", "values": {"sites": {"Ru1": {"isomer_shift_mm_per_s": -0.1, "quadrupole_coupling_mm_per_s": -0.07, "contact_hyperfine_field_T": null}, "Ru2": {"isomer_shift_mm_per_s": -0.08, "quadrupole_coupling_mm_per_s": -0.15, "Vzz_1e21_V_per_m2": -1.93, "asymmetry": 0, "Vzz_axis": "along c", "contact_hyperfine_field_T": null}}, "mean_isomer_shift_mm_per_s": -0.09}, "structure": {"cell": {"a": 3.24, "c": 16.621}, "sites": [["Hf", "1a", 0, 0, 0], ["Hf", "2g", 0, 0, 0.1946], ["Hf", "2g", 0, 0, 0.3884], ["Ti", "1d", 0.5, 0.5, 0.5], ["Ru", "2h", 0.5, 0.5, 0.0971], ["Ru", "2h", 0.5, 0.5, 0.291]], "relaxed_in": "r²SCAN", "starting_structure": "a calculated one from the Alexandria database"}, "ground_state": {"method": "r²SCAN", "program": "dft", "energy_above_hull_meV_per_atom": 18, "magnetic_order": "antiferromagnetic"}, "notes_on_the_results": {"notes": ["At Ru1, a coarser mesh of k-points changes the quadrupole coupling by 0.02 mm/s.", "So its gradient, in 10²¹ V/m², isn't given as a value: Vzz = −0.89 along c and η = 0.", "At Ru1 the calculation gives a contact hyperfine field of size 1.0 T.", "At Ru2, a coarser mesh of k-points changes the quadrupole coupling by 0.02 mm/s.", "At Ru2 the calculation gives a contact hyperfine field of size 9.8 T.", "By Löwdin's projections, Ru1's d orbitals hold 7.42 electrons, and dxy + dx²−y² − (dxz + dyz)/2 − dz² is −0.01, with z along the axis of Vzz; Ru2's d orbitals hold 7.42 electrons, and dxy + dx²−y² − (dxz + dyz)/2 − dz² is 0.00, with z along the axis of Vzz. These counts move charge from anions to cations, so they compare only between sites with like neighbours, and to about 0.03 electron. A positive imbalance makes Vzz more positive, but uneven p orbitals, which aren't counted, often outweigh it."]}, "run_times": {"this_property": ["r²SCAN single point with electric field gradients, 2 runs (20 atoms, spin-polarised): 56 s (256 k-points) and 1.9 min (588 k-points) on 16 vCPUs (AMD EPYC).", "r²SCAN single point (20 atoms, 256 k-points, spin-polarised): 64 s on 16 vCPUs (AMD EPYC).", "Together these used 62 vCPU-minutes."]}}